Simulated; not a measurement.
{"formula": "PbMoO4", "space_group": "I4_1/a", "property": "the elastic constants, and the bulk, shear and Young's moduli", "method": {"name": "small strains, starting from the crystal as relaxed in BLYP", "program": "our DFT code", "run_in": "BLYP", "as_run": ["Our DFT code strained the relaxed crystal, in BLYP."], "in_general": "The cell is strained slightly along each independent direction, its atoms are relaxed, and the elastic constants are read from the stresses, in the ground state's own method and magnetic order. The moduli are Hill's means for a dense polycrystal at 0 K. They say how a perfect crystal gives at first, and nothing of when it yields or breaks. Our DFT code, VASP or ABINIT gives the forces and stresses, and our own scripts fit the constants to them. Outside our DFT code they also relax the atoms, and they correct VASP's stress for its cutoff."}, "notes": ["Our DFT code strained the relaxed crystal, in BLYP."], "values": {"bulk_modulus_in_GPa": 60, "shear_modulus_in_GPa": 20, "Young's_modulus_in_GPa": 54}, "structure": {"origin_choice": 2, "cell": {"a": 5.578, "c": 12.517}, "sites": [["Pb", "4a", 0, 0.25, 0.125], ["Mo", "4b", 0, 0.25, 0.625], ["O", "16f", 0.1324, 0.0158, 0.704]], "relaxed_in": "BLYP", "starting_structure": "a measured one from the Crystallography Open Database"}, "notes_on_the_results": {"notes": ["Elastic constants in GPa (atoms relaxed under strains of about 1%, x along a and y in the plane of a and b): C₁₁ = 89.3, C₁₂ = 53.9, C₁₃ = 45.0, C₃₃ = 77.7, C₄₄ = 20.4, C₆₆ = 27.7, C₁₆ = −9.4.", "A polycrystal, by Hill's mean: bulk modulus 60.1 GPa, shear modulus 20.1 GPa, Young's modulus 54.4 GPa, Poisson's ratio 0.35."]}, "run_times": {"this_calculation": ["Our DFT code, BLYP relaxation in a fixed cell for the elastic constants, 4 runs (12 atoms, 128 k-points): from 15 s (6 steps) to 29 s (8 steps) on 16 vCPUs (Intel Xeon), summing to 86 s.", "Our DFT code, BLYP relaxation in a fixed cell for the elastic constants (12 atoms, 128 k-points, 1 step): 5 s on 4 vCPUs (Intel Xeon).", "Together these used 23 vCPU-minutes."]}}